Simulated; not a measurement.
{"formula": "Rb2AgPdF6", "space_group": "Fm-3m", "property": "band gap", "method": {"name": "HSE06, without phonons or spin–orbit coupling", "program": "dft", "known_error": "In our tests HSE06 and r²SCAN disagreed on which magnets are half-metals, as on Co₂MnSi and Co₂FeSi, and we have no test of one spin's gap against measurement."}, "notes": ["HSE06 exaggerates a metal's splitting of the spins, and can make a half-metal of one that really has no such gap, or no moments.", "The calculation keeps the crystal's symmetry, so it could miss a gap that needs orbitals or charges to order, or atoms to pair.", "Spin–orbit coupling, which is left out, can open a gap in a partly filled 4d or 5d shell.", "The remaining notes are on the crystal's structure and ground state.", "Without a U, r²SCAN can turn an insulating oxide or halide with moments into a metal.", "r²SCAN can give a metal moments that are too large, or that the real one lacks, and can choose the wrong order."], "caution": "The crystal's structure or ground state is in some doubt; see the notes after the results.", "values": {"band_gap_eV": 0.0, "gap_of_one_spin_eV": 3.37, "sizes_of_the_largest_moments_within_atomic_spheres_μB": {"Pd": 0.95, "Ag": 0.19}}, "structure": {"cell": {"a": 8.675}, "sites": [["Rb", "8c", 0.25, 0.25, 0.25], ["Ag", "4a", 0, 0, 0], ["Pd", "4b", 0.5, 0.5, 0.5], ["F", "24e", 0.2616, 0, 0]], "relaxed_in": "r²SCAN", "starting_structure": "a calculated one from the Materials Project"}, "ground_state": {"method": "r²SCAN", "program": "dft", "energy_above_hull_meV_per_atom": 0, "band_gap_eV": 0.0, "magnetic_order": "ferromagnetic"}, "notes_on_the_results": {"notes": ["It is a half-metal in HSE06: the minority spin has a gap of 3.37 eV, with the Fermi level about 1.4 eV above the gap's lower edge.", "In r²SCAN it is a half-metal too.", "The remaining notes are on the crystal's structure and ground state.", "The Pd ions lie on a symmetry axis and, by a rough count from the net moment, may have their d level partly filled. Uniform strains that split it led to no clearly lower state, but no run started from a Jahn–Teller distortion that alternates from ion to ion. So r²SCAN could have missed a gap that needs such a distortion, or an order of the orbitals or charges."]}, "run_times": {"this_property": ["HSE06 single point with band energies, 2 runs (10 atoms, 5×5×5 k-mesh, bands at 6 k-points, spin-polarised): 1.8 to 2.9 min each on 16 vCPUs (Intel Xeon).", "PBEsol+U single point, 6 runs (10 atoms, 16 k-points, spin-polarised): 4 to 10 s each on 4 vCPUs, summing to 40 s.", "PBEsol+U search for the lowest filling of the orbitals (10 atoms, 16 k-points, spin-polarised, light settings): 15 s on 4 vCPUs (Intel Xeon).", "Together these used 79 vCPU-minutes."]}}